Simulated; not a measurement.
{"formula": "CrTiVTe4", "space_group": "Cm", "property": "plasma frequency and Fermi velocity", "method": {"name": "r²SCAN", "program": "The DFT code and BoltzTraP2 26.3.1", "known_error": "In our tests on 28 metals, its plasma frequencies missed the measured ones by 13% in the median and were mostly too high, most of all in the magnets Fe and FeSn, at 1.7 and 2.6 times the measured."}, "notes": ["BoltzTraP2 interpolated the bands from 952 irreducible k-points. The sums over the Fermi surface are at 300 K, without spin–orbit coupling. The plasma frequency is Drude's, unscreened. All electrons are taken to have one mean free path λ, which isn't calculated. Correlations that make electrons heavier are left out.", "These are the figures of the magnetic order that is given, and can change much with that order.", "The remaining notes are on the crystal's structure and ground state.", "r²SCAN can give a metal moments that are too large, or that the real one lacks, and can choose the wrong order."], "caution": "Some of these results are doubtful; see the notes after them.", "structure": {"cell": {"a": 14.322, "b": 4.009, "c": 7.003, "beta": 118.08}, "sites": [["Cr", "2a", 0, 0, 0], ["Ti", "2a", 0.4854, 0, 0.4496], ["V", "2a", 0.7372, 0, 0.7216], ["Te", "2a", 0.1091, 0, 0.7552], ["Te", "2a", 0.3698, 0, 0.6913], ["Te", "2a", 0.6218, 0, 0.268], ["Te", "2a", 0.8608, 0, 0.1694]], "relaxed_in": "r²SCAN", "starting_structure": "a calculated one, made by putting other elements into a structure from the Materials Project or the Crystallography Open Database and relaxing it with the learned potential PET-OMat"}, "values": {"plasma_frequency_eV": 0.74, "rms_fermi_velocity_1e5_m_per_s": 1.49, "resistivity_times_mean_free_path_1e-16_ohm_m2": 141, "lowest_plasma_frequency_eV": 0.47, "highest_plasma_frequency_eV": 0.87, "resistivity_times_mean_free_path_along_best_axis_1e-16_ohm_m2": 103, "resistivity_times_mean_free_path_along_worst_axis_1e-16_ohm_m2": 363, "spin_polarisation_of_current_percent": 98}, "ground_state": {"method": "r²SCAN", "program": "dft", "energy_above_hull_meV_per_atom": 22, "magnetic_order": "ferromagnetic"}, "notes_on_the_results": {"notes": ["The plasma frequency is 0.87 eV along b, 0.82 at 5° from c and 0.47 at 5° from the normal to the bc plane, with a root mean square of 0.74.", "The resistivity times λ is 103 × 10⁻¹⁶ Ω m² along b, 113 at 4° from c and 363 at 4° from the normal to the bc plane, with a harmonic mean of 141.", "The mean plasma frequency is 0.74 eV for the majority spin and 0.08 eV for the minority spin, which add in squares. In these sums the two spins have 0.24 and 0.00 states per eV and atom. With one relaxation time, the current's spin polarisation is 98%, in favour of the majority spin.", "In this method it has few carriers, whose number rests on a slight overlap of the bands, so these figures are only rough."]}, "run_times": {"this_property": ["r²SCAN single point with band energies, 6 runs (7 atoms, 640 k-points, spin-polarised): from 41 s (bands at 320 k-points) to 67 s (bands at 476 k-points) on 16 vCPUs (AMD EPYC), summing to 5.4 min.", "BoltzTraP2, band interpolation and Boltzmann transport, 3 runs (7 atoms): from 3 s (10 bands, 137 irreducible k-points) to 6 s (11 bands, 952 irreducible k-points) on 4 vCPUs (AMD EPYC), summing to 12 s.", "Together these used 87 vCPU-minutes."]}}